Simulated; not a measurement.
{"formula": "RbInCl2F2", "space_group": "P4/mmm", "property": "band gap", "method": {"name": "HSE06, without phonons or spin–orbit coupling, but for the values that name the coupling", "program": "dft"}, "values": {"band_gap_eV": 4.89, "gap_type": "indirect", "valence_top_at": "A", "conduction_bottom_at": "Γ", "least_direct_gap_eV": 5.15, "least_direct_gap_at": "Γ", "band_gap_with_spin_orbit_eV": 4.89}, "structure": {"cell": {"a": 4.176, "c": 8.232}, "sites": [["Rb", "1a", 0, 0, 0], ["In", "1d", 0.5, 0.5, 0.5], ["Cl", "2h", 0.5, 0.5, 0.2005], ["F", "2e", 0, 0.5, 0.5]], "relaxed_in": "r²SCAN+rVV10", "starting_structure": "a calculated one, made by putting other elements into a structure from the Materials Project or the Crystallography Open Database and relaxing it with the learned potential PET-OMat"}, "ground_state": {"method": "r²SCAN+rVV10", "program": "dft", "energy_above_hull_meV_per_atom": 19, "band_gap_eV": 4.07, "magnetic_order": "none"}, "notes_on_the_results": {"notes": ["Spin–orbit coupling doesn't change the gap in r²SCAN on this structure, and so is taken not to change HSE06's."], "on_the_method": {"known_error": "In our tests on ten ionic halides to which it gave 4 to 6 eV, HSE06 was 1.1 to 2.6 eV narrower than the measured band gap."}}, "run_times": {"this_property": ["HSE06 single point with band energies (6 atoms, 75 k-points, bands at 4 k-points): 12 s on 16 vCPUs (Intel Xeon).", "r²SCAN single point, 2 runs (6 atoms): 7 s (64 k-points) and 8 s (294 k-points) on 4 vCPUs (Intel Xeon).", "r²SCAN single point with band energies, 2 runs (6 atoms, 64 k-points): 7 s (bands at 13 k-points) and 9 s (bands at 63 k-points) on 4 vCPUs (Intel Xeon).", "r²SCAN+SOC single point with band energies (6 atoms, 64 k-points, with a search for the band edges over many further k-points): 7 s on 16 vCPUs (Intel Xeon).", "Together these used 7.1 vCPU-minutes.", "Of these, the runs added for a study of the band edges with spin–orbit coupling (methods run: r²SCAN, r²SCAN+SOC) used 3.9 vCPU-minutes.", "A calculation may also rest on runs that weren't added for it."]}}